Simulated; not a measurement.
{"formula": "Fe2PtCu", "space_group": "Pmmn", "property": "Bader charges", "method": {"name": "r²SCAN, with Bader's analysis of the density", "program": "our DFT code", "known_error": "In our tests on over 100 crystals, our DFT code's and VASP's mean charges of an element differed by 0.01 e in the median, and by about 0.3 e at most, in perchlorates, where our DFT code's match a calculation with all the electrons."}, "notes": ["A Bader charge is not an oxidation state: in a salt it's usually smaller, and in an alloy it also counts how the atoms share the space.", "Our own script averages the atoms' charges, and gives any maximum of the density on a bond between two like atoms of a non-metal or metalloid to those atoms.", "Electrons between the atoms, as in an electride, count as an atom's unless the density has a maximum there.", "The values leave out spin–orbit coupling.", "The remaining notes are on the crystal's structure and ground state.", "r²SCAN puts the magnetic metals Cr, Fe and Co too low in energy beside many of their compounds, so one that has been made can seem unstable, most of all where that element is among its competing phases.", "r²SCAN can give a metal moments that are too large, or that the real one lacks, and can choose the wrong order."], "structure": {"origin_choice": 2, "cell": {"a": 4.299, "b": 5.154, "c": 4.64}, "sites": [["Fe", "4e", 0.25, 0.5112, 0.1617], ["Pt", "2a", 0.25, 0.25, 0.6613], ["Cu", "2b", 0.25, 0.75, 0.6694]], "relaxed_in": "r²SCAN", "starting_structure": "a calculated one from the Alexandria database"}, "values": {"mean_charges_e": {"Fe": 0.53, "Pt": -1.06, "Cu": 0.0}, "mean_basin_volumes_Å3": {"Fe": 10.7, "Pt": 18.7, "Cu": 11.3}}, "ground_state": {"method": "r²SCAN", "program": "our DFT code", "energy_above_hull_meV_per_atom": 73, "magnetic_order": "ferromagnetic"}, "run_times": {"this_property": ["Our DFT code, r²SCAN single point with Bader charges (8 atoms, 864 k-points, spin-polarised): 42 s on 16 vCPUs (Intel Xeon)."]}}